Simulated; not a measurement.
{"formula": "Zr2TiO6", "space_group": "P4_2/mnm", "property": "large polarons", "method": {"name": "r²SCAN, by Fröhlich's model and Feynman's solution of it, from the band masses, the Born charges and the vibrations at Γ", "program": "dft", "known_error": "In our tests on six simple semiconductors and halides, the electrons' coupling lay within 20% of the value that follows from measurements in five (listed by Devreese, arXiv:cond-mat/0004497) and was half of it in CuCl (whose measured phonon we took from memory), and holes, edges of d or f bands and compounds of Pb, Bi or Po weren't tested."}, "notes": ["Masses are in electron masses, at the polar phonons' energy from each band edge, and α is the Fröhlich coupling. The model leaves out short-range forces, which can trap a carrier whatever its α.", "Here k is in the reciprocal vectors of the cell that is given.", "The remaining notes are on the crystal's structure and ground state.", "The gap in r²SCAN is typically 20 to 30% too narrow, by our tests."], "caution": "Some of these results are doubtful; see the notes after them.", "values": {"electron_frohlich_coupling": null, "electron_polaron_binding_meV": null, "electron_polaron_mass_m_e": null, "hole_frohlich_coupling": 3.2, "hole_polaron_binding_meV": 281, "hole_polaron_mass_m_e": 4.0, "mean_longitudinal_polar_phonon_meV": 84}, "structure": {"cell": {"a": 4.776, "c": 9.473}, "sites": [["Zr", "4e", 0, 0, 0.3327], ["Ti", "2a", 0, 0, 0], ["O", "4f", 0.2951, 0.2951, 0], ["O", "8j", 0.3099, 0.3099, 0.3425]], "relaxed_in": "r²SCAN", "starting_structure": "a calculated one from the Alexandria database"}, "ground_state": {"method": "r²SCAN", "program": "dft", "energy_above_hull_meV_per_atom": 66, "magnetic_order": "none"}, "notes_on_the_results": {"notes": ["ε∞ is 5.34 and ε₀ is 78.3, and 1/ε∞ − 1/ε₀, as a mean over directions, is 0.174. The longitudinal polar modes that screen most lie between 59 and 94 meV.", "Electrons, at a point near k = (0.25, 0, 0): the conductivity mass is 2.9, and α uses ⟨√m⟩² = 3.4. Summed over the polar modes, α is 4.21, and with a mean phonon of 84 meV the length √(ħ/2mω) is 3.7 Å. The polaron is bound by 374 meV, and its mass is 9.7. With the band's anisotropy, the coupling is taken to add to the polaron's mass as α = 4.71 would in a round band. By direction and band, the masses run from about 1.6 to 5.9 or more, so one mass stands for them only roughly. So heavy a carrier, with so short a length, may really be a small polaron, which this model doesn't describe. None of these numbers for the electrons counts as a value, since in r²SCAN another valley at R, or a flat stretch of the band, lies within 0.05 eV of their edge, and the model leaves that out.", "Holes, at Γ: the conductivity mass is 2.0, and α uses ⟨√m⟩² = 2.0. Summed over the polar modes, α is 3.20, and with a mean phonon of 84 meV the length √(ħ/2mω) is 4.7 Å. The polaron is bound by 281 meV, and its mass is 4.0. So heavy a carrier, with so short a length, may really be a small polaron, which this model doesn't describe."]}, "run_times": {"this_property": ["r²SCAN DFPT Γ-point phonons, permittivity and Born charges with their ground state (18 atoms, 75 k-points, further k-points of its own for the field's response): 43 s on 16 vCPUs (Intel Xeon).", "r²SCAN DFPT Γ-point phonons with their ground state (18 atoms, 192 k-points): 94 s on 16 vCPUs (Intel Xeon).", "r²SCAN single point with band energies (18 atoms, 75 k-points, bands at 98 k-points): 5 s on 16 vCPUs (AMD EPYC).", "r²SCAN single point with band energies, 4 runs (18 atoms, 75 k-points): from 8 s (bands at 3 k-points) to 16 s (bands at 49 k-points) on 4 vCPUs (Intel Xeon), summing to 44 s.", "Together these used 41 vCPU-minutes."]}}